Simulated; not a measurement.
{"formula": "Th3Ir2Ge4", "space_group": "C2/m", "property": "orbital make-up of the electronic states", "method": {"name": "r²SCAN, with Löwdin's projections of the states", "program": "our DFT code", "known_error": "In our tests on 61 crystals, our DFT code and VASP agreed within 0.05 eV on a centre and 1 point on a share nine times in ten, but another choice of orbitals often changes a share by 10 to 60% of itself, and typically moves a centre by 0.1 eV, or by 0.3 for an early metal's d and 0.7 for a metal's p."}, "notes": ["Our DFT code projects the states on free atoms' orbitals, made orthogonal by Löwdin's method, and our own script averages over energy, so counts and shares are approximate.", "A shell's centre is the mean energy of the middle 80% of its filled states, over all its element's atoms, and its marks are the means around their 10% and 90% points. Its count includes its share of the bonds, so a formally empty shell has one too.", "Energies are from the Fermi level, and states are counted down to −12 eV, or −17 for Th 6d, Ge 4s and Ge 4p. A shell may have gaps between its marks, so its centre is a mean and needn't be a level. Weight in a distant band can pull a mark far out, and the centre too.", "Densities of states are of both spins, and are converged to about 5%, except beside narrow peaks and in dips. Those at the Fermi level are averaged over about 0.1 eV, so beside a steep edge they take in its tail.", "The rest of the states lies in shells that aren't named, such as most elements' outer s, or in no orbital, as between the atoms. Most metals' empty p shells aren't projected on, so their neighbours' counts and shares take in part of that weight.", "The d shell of Th is wide enough to take in part of the neighbours' states, so its weight in the filled states and at the Fermi level can be too high.", "The f shell of Th is empty in the free atom, so its count is mixed in from other states, and its weight in the filled states and at the Fermi level depends much on the projection.", "These states are calculated without spin–orbit coupling, which would split Ir 5d, Th 5f and Th 6d."], "values": {"filled_shells": {"Th 6d": {"electrons_per_atom": 2.7, "centre_eV": -2.79, "lower_mark_eV": -7.7, "upper_mark_eV": -0.5}, "Th 5f": {"electrons_per_atom": 0.5, "centre_eV": -1.86, "lower_mark_eV": -4.9, "upper_mark_eV": -0.4}, "Ir 5d": {"electrons_per_atom": 8.0, "centre_eV": -2.95, "lower_mark_eV": -4.6, "upper_mark_eV": -1.2}, "Ge 4s": {"electrons_per_atom": 1.3, "centre_eV": -9.04, "lower_mark_eV": -10.8, "upper_mark_eV": -4.0}, "Ge 4p": {"electrons_per_atom": 2.8, "centre_eV": -3.19, "lower_mark_eV": -6.4, "upper_mark_eV": -0.8}}, "states_at_the_fermi_level_per_eV_per_atom": 0.33, "mean_states_per_eV_per_atom_in_ranges_from_the_fermi_level": {"−1.5 to 0 eV": 0.67, "−0.3 to 0 eV": 0.38, "0 to 0.3 eV": 0.45, "0 to 1.5 eV": 0.49}, "shares_at_the_fermi_level_percent": {"Th 6d": 40, "Ge 4p": 20, "Ir 5d": 16, "Th 5f": 13, "Ge 4s": 2, "the rest": 9}, "states_at_the_fermi_level_per_eV_per_atom_of_its_element": {"Th 6d": 0.4, "Th 5f": 0.13, "Ir 5d": 0.24, "Ge 4s": 0.013, "Ge 4p": 0.15}}, "structure": {"cell": {"a": 11.129, "b": 4.331, "c": 8.364, "beta": 102.69}, "sites": [["Th", "2a", 0, 0, 0], ["Th", "4i", 0.3291, 0, 0.3455], ["Ir", "4i", 0.3846, 0, 0.7089], ["Ge", "4i", 0.0404, 0, 0.3713], ["Ge", "4i", 0.2847, 0, 0.9425]], "relaxed_in": "r²SCAN", "starting_structure": "a calculated one from the Alexandria database"}, "ground_state": {"method": "r²SCAN", "program": "our DFT code", "energy_above_hull_meV_per_atom": 0, "magnetic_order": "none"}, "notes_on_the_results": {"notes": ["Within 1.5 eV of the Fermi level the density of states, per eV and atom and averaged over about 0.1 eV, is highest (0.94) at −0.85 eV. Within 1.5 eV of the Fermi level it is lowest (0.33) at the Fermi level."]}, "run_times": {"this_property": ["Our DFT code, r²SCAN single point with density of states (9 atoms, 405 k-points, 2,048-point k-mesh for the density of states): 61 s on 16 vCPUs (Intel Xeon)."]}}